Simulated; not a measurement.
{"formula": "C8H6BrIN2O3", "space_group": "P-1", "property": "effective masses", "method": {"name": "r²SCAN+rVV10 without spin–orbit coupling or phonons, as the bare bands' conductivity masses, averaged over each edge's carriers at 300 K", "program": "The DFT code and BoltzTraP2 26.3.1"}, "notes": ["A carrier's mass is the harmonic mean over directions.", "The distance to the next band is the least at one k-point, among the states within 0.1 eV of the edge.", "A density-of-states mass gives the effective density of states at 300 K, and can lie under the conductivity mass where a band isn't parabolic.", "Spin–orbit coupling on its heavy atoms can change the masses markedly.", "Values are capped at 50 mₑ. A heavier mass is only rough, and the interpolation's noise can make it far too light.", "Coordinates of k are in the reciprocal axes of the conventional cell.", "The remaining notes are on the crystal's structure and ground state.", "In a crystal of molecules, the gap in r²SCAN+rVV10 was typically 35 to 45% narrower than by G₀W₀ in our tests."], "structure": {"cell": {"a": 4.756, "b": 7.396, "c": 15.383, "alpha": 96.68, "beta": 94.94, "gamma": 105.41}, "sites": [["C", "2i", 0.0368, 0.1148, 0.2154], ["C", "2i", 0.0481, 0.6461, 0.643], ["C", "2i", 0.069, 0.7519, 0.9574], ["C", "2i", 0.1063, 0.2233, 0.373], ["C", "2i", 0.1144, 0.7536, 0.8006], ["C", "2i", 0.147, 0.1035, 0.3006], ["C", "2i", 0.155, 0.633, 0.7284], ["C", "2i", 0.2298, 0.7384, 0.0436], ["H", "2i", 0.0658, 0.0169, 0.1614], ["H", "2i", 0.0747, 0.5484, 0.5882], ["H", "2i", 0.0715, 0.6923, 0.0892], ["H", "2i", 0.3722, 0.879, 0.0715], ["H", "2i", 0.4264, 0.7235, 0.8976], ["H", "2i", 0.3702, 0.6441, 0.0361], ["O", "2i", 0.1808, 0.2293, 0.0486], ["O", "2i", 0.3132, 0.8944, 0.3777], ["O", "2i", 0.4058, 0.9073, 0.2427], ["N", "2i", 0.2223, 0.7427, 0.8867], ["N", "2i", 0.3009, 0.9597, 0.3087], ["I", "2i", 0.3532, 0.4169, 0.7458], ["Br", "2i", 0.2751, 0.2353, 0.4893]], "relaxed_in": "r²SCAN+rVV10", "starting_structure": "a measured one from the Crystallography Open Database"}, "values": {"electron_mass_mₑ": 3.6, "electron_masses_by_direction_mₑ": {"at 19° from a": 1.4, "at 2° from [110]": 9.9, "normal to the ab plane": "over 50"}, "electron_density_of_states_mass_mₑ": 4.1, "effective_density_of_conduction_states_at_300_K_per_cm3": 2.1e+20, "conduction_bottom_at": "zone-boundary point k = (0.5, −0.5, 0)", "distance_to_the_next_conduction_band_eV": 0.08, "hole_mass_mₑ": 4.9, "hole_masses_by_direction_mₑ": {"at 12° from the normal to the bc plane": 3.5, "at 25° from b": 4.7, "at 3° from [011]": 8.6}, "hole_density_of_states_mass_mₑ": 3.4, "effective_density_of_valence_states_at_300_K_per_cm3": 1.6e+20, "valence_top_at": "zone-boundary point k = (0.5, −0.5, 0)", "distance_to_the_next_valence_band_eV": 0.03}, "ground_state": {"method": "r²SCAN+rVV10", "program": "dft", "energy_above_hull_meV_per_atom": 420, "magnetic_order": "none"}, "notes_on_the_results": {"notes": ["Electrons, whose edge lies at the zone-boundary point k = (0.5, −0.5, 0): 1.37 mₑ at 19° from a, 9.95 at 2° from [110] and 790 normal to the ab plane, with a harmonic mean of 3.62. Their density-of-states mass, with all bands and valleys, is 4.11 mₑ. At the edge's own wavevector, the next band lies 0.13 eV higher. Among the states within 0.1 eV of the edge, that vertical distance falls to about 0.08 eV.", "The remaining notes are on the crystal's structure and ground state.", "Its volume ends 6% smaller than in the measured structure from which it began. The calculation leaves out thermal and zero-point expansion."], "on_the_method": {"known_error": "We have no test on crystals of molecules or on bands as narrow as its electrons' and holes', whose masses depend strongly on the functional, and whose real carriers often hop as small polarons."}}, "run_times": {"this_property": ["r²SCAN+rVV10 single point with band energies, 4 runs (42 atoms, 24 k-points): from 12 s (bands at 62 k-points) to 46 s (bands at 320 k-points) on 16 vCPUs (AMD EPYC), summing to 2.0 min.", "BoltzTraP2, band interpolation and Boltzmann transport (42 atoms, 6 bands, 291 irreducible k-points): 4 s on 4 vCPUs (AMD EPYC).", "Together these used 32 vCPU-minutes."]}}